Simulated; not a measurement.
{"formula": "Ca4NF5", "space_group": "Immm", "property": "spin–orbit splittings at the band edges", "method": {"name": "r²SCAN with spin–orbit coupling", "program": "dft", "known_error": "In our tests on 11 semiconductors with no atom heavier than tellurium, r²SCAN's split-off energies were typically 5% under the measured ones (in Carrier and Wei, arXiv:cond-mat/0403409), while its gaps are usually too narrow, and its spin splittings have had only one test against measurement (Sakano et al., arXiv:1205.3005)."}, "notes": ["The bands, and so the gap, were made self-consistent with spin–orbit coupling, with no atom moved.", "The crystal has an inversion, which with time reversal keeps every level twofold, so no band's spins are split.", "The remaining notes are on the crystal's structure and ground state.", "The gap of a halide in r²SCAN is typically 25 to 35% too narrow, by our tests."], "values": {"r²SCAN_gap_without_the_coupling_eV": 2.77, "r²SCAN_gap_with_the_coupling_eV": 2.77, "valence_top_at": "Γ", "conduction_bottom_at": "Γ", "valence_spin_splitting_meV": 0, "valence_spin_splitting_coefficient_α_eV_Å": 0, "conduction_spin_splitting_meV": 0, "conduction_spin_splitting_coefficient_α_eV_Å": 0}, "structure": {"cell": {"a": 3.558, "b": 6.419, "c": 13.061}, "sites": [["Ca", "4g", 0, 0.254, 0], ["Ca", "4i", 0, 0, 0.3105], ["N", "2c", 0.5, 0.5, 0], ["F", "2b", 0, 0.5, 0.5], ["F", "8l", 0, 0.2644, 0.175]], "relaxed_in": "r²SCAN", "starting_structure": "a calculated one from the Alexandria database"}, "ground_state": {"method": "r²SCAN", "program": "dft", "energy_above_hull_meV_per_atom": 39, "magnetic_order": "none"}, "notes_on_the_results": {"notes": ["Without the coupling, neither edge is a threefold level that lies clear of the other bands, so no split-off energy is given."]}, "run_times": {"this_property": ["r²SCAN+SOC single point with band energies (10 atoms, 60 k-points, with a search for the band edges over many further k-points): 11 s on 16 vCPUs (AMD EPYC)."]}}